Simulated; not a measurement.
{"formula": "Cu3(AsO4)2", "space_group": "P2_1/c", "property": "electronic permittivity and Born charges", "method": {"name": "HSE06 perturbation theory, with the ions held, on the structure from r²SCAN, in its magnetic order", "program": "dft", "known_error": "In our tests of HSE06 on 15 magnetic insulators, beside four in which it gave no value or didn't finish, the electronic permittivity was typically 6% from the measured one, and no crystal's mean error was much over 10%, except in two compounds of Eu, whose values were 20 and 51% too high."}, "notes": ["The indices and the reflectance, at normal incidence, hold well below the gap and above the vibrations, and the polarisability is by Clausius and Mossotti's relation. A single permittivity is a mean over directions, and the single index and the reflectance follow from the mean electronic permittivity. The principal indices are listed lowest first, and the birefringence is their spread.", "Tensors have x along a and y in the plane of a and b, and a Born tensor is that of the atom at its site's listed position, with a row for each direction of the field. An element's sites are numbered in the structure's order.", "The structure's stability wasn't tested in HSE06.", "The remaining notes are on the crystal's structure and ground state.", "r²SCAN can choose the wrong magnetic order, or give one to a crystal that really has none."], "caution": "Some of these results are doubtful; see the notes after them.", "values": {"electronic_permittivity": 3.72, "refractive_index": 1.93, "principal_refractive_indices": [1.889, 1.921, 1.973], "birefringence": 0.083, "reflectance_below_the_gap": 0.1, "electronic_polarisability_Å3_per_formula_unit": 16.8, "electronic_permittivity_tensor": [[3.73, 0, 0.08], [0, 3.57, 0], [0.08, 0, 3.86]], "born_charges_e": [{"site": "Cu1", "mean": 2.0, "tensor": [[1.99, -0.12, -0.31], [-0.38, 1.36, -0.43], [-0.14, -0.49, 2.63]]}, {"site": "Cu2", "mean": 2.36, "tensor": [[2.42, 0.33, 0.32], [0.4, 2.44, 0.08], [0.07, 0.25, 2.23]]}, {"site": "As", "mean": 3.73, "tensor": [[3.71, 0.12, 0.11], [0.38, 3.65, 0.18], [0.33, -0.19, 3.83]]}, {"site": "O1", "mean": -1.68, "tensor": [[-2.13, -0.33, -0.43], [-0.33, -1.38, -0.08], [-0.52, -0.18, -1.54]]}, {"site": "O2", "mean": -1.78, "tensor": [[-1.57, 0.03, 0.28], [0.12, -2.24, -0.32], [0.3, -0.49, -1.52]]}, {"site": "O3", "mean": -1.73, "tensor": [[-1.7, -0.14, 0.24], [-0.21, -1.28, -0.4], [0.23, -0.38, -2.21]]}, {"site": "O4", "mean": -1.9, "tensor": [[-1.73, 0.64, -0.36], [0.63, -1.87, 0.26], [-0.35, 0.2, -2.1]]}]}, "measured": ["Measured: refractive index 1.9 (lammerite, at 589 nm)."], "structure": {"cell": {"a": 5.416, "b": 11.589, "c": 5.092, "beta": 111.84}, "sites": [["Cu", "2a", 0, 0, 0], ["Cu", "4e", 0.3559, 0.1639, 0.7488], ["As", "4e", 0.2352, 0.6147, 0.1088], ["O", "4e", 0.0417, 0.1845, 0.4079], ["O", "4e", 0.2306, 0.0106, 0.7913], ["O", "4e", 0.2792, 0.5823, 0.805], ["O", "4e", 0.493, 0.1881, 0.1709]], "relaxed_in": "r²SCAN", "starting_structure": "a measured one from the Crystallography Open Database"}, "ground_state": {"method": "r²SCAN", "program": "dft", "energy_above_hull_meV_per_atom": 0, "magnetic_order": "antiferromagnetic"}, "notes_on_the_results": {"notes": ["Where the gap without exact exchange is narrow or closed, as it is here, HSE06's electronic permittivity can be far off.", "The remaining notes are on the crystal's structure and ground state.", "Without a U, the gap in r²SCAN of a compound with moments on an open d shell can be several times too narrow."]}, "run_times": {"this_property": ["HSE06 single point (26 atoms, 24 k-points, spin-polarised): 68 s on 16 vCPUs (AMD EPYC).", "HSE06 DFPT permittivity and Born charges with their ground state (26 atoms, 24 k-points, further k-points of its own for the field's response, spin-polarised): 14 min on 32 vCPUs (AMD EPYC).", "Together these used 7.6 vCPU-hours."]}}